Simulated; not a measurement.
{"formula": "NpAsP", "space_group": "P4/nmm", "property": "electric field gradients and quadrupole couplings", "method": {"name": "r²SCAN", "program": "dft", "known_error": "In our tests on 74 crystals, none a known magnet or with a U, 83 quadrupole couplings lay typically 10% from the measured ones, but small ones can be far off, and in four salts with nearly degenerate d orbitals Fe's Mössbauer splittings were mostly 1.6 to 3 times too large."}, "notes": ["The gradients are for atoms at rest. Vzz is the tensor's principal value of largest size. A coupling is the size of eQVzz/h, for the isotope's tabulated quadrupole moment Q (Stone, IAEA, INDC(NDS)-0833, 2021).", "Spin–orbit coupling is left out, which can move the gradients at and beside Np. In our tests it moved some heavy elements' by next to nothing, and Bi's in Bi₂Se₃ by over half.", "The gradients are those of the magnetic state, whose order, uneven filling of the orbitals or slight distortion can give a site a gradient or an asymmetry that the structure's symmetry forbids. Where it makes a site's atoms differ, the largest is given. An NQR line leaves out the hyperfine field of that order, which would split it.", "The remaining notes are on the crystal's structure and ground state.", "A partly filled 5f shell has several states in r²SCAN, and a calculation can end in one that is up to 0.1 eV per atom above the lowest, with another gap and another ranking of the magnetic orders. In our tests, r²SCAN's volumes for metals with moments on uranium, plutonium or americium ran from 6% too small to 15% too large.", "The ground state's moments on neptunium are the spins alone, without the orbital moments that spin–orbit coupling brings. The real moments on neptunium, and their order, may be quite different, and in many such metals they vanish.", "DFT can miss strong correlation in the 5f bands of neptunium, so the real states at the Fermi level may be quite different.", "r²SCAN can give a metal moments that are too large, or that the real one lacks, and can choose the wrong order."], "caution": "Some of these results are doubtful; see the notes after them.", "values": {"sites": {"Np": {"Vzz_1e21_V_per_m2": null}, "As": {"Vzz_1e21_V_per_m2": -26.6, "asymmetry": 0.0, "Vzz_axis": "along c", "isotope": "75As", "quadrupole_coupling_size_MHz": 200, "highest_NQR_line_MHz": 100}, "P": {"Vzz_1e21_V_per_m2": 2.92, "asymmetry": 0.0}}}, "structure": {"origin_choice": 2, "cell": {"a": 3.906, "c": 8.134}, "sites": [["Np", "2c", 0.25, 0.25, 0.2947], ["As", "2a", 0.75, 0.25, 0], ["P", "2c", 0.25, 0.25, 0.6385]], "relaxed_in": "r²SCAN", "starting_structure": "a guess, made by putting other elements into another crystal's structure, and relaxing or resizing it with learned potentials"}, "ground_state": {"method": "r²SCAN", "program": "dft", "energy_above_hull_meV_per_atom": 43, "magnetic_order": "antiferromagnetic", "kind_of_order_is_decided_in_this_method": false}, "notes_on_the_results": {"notes": ["In 10²¹ V/m², Vzz comes out as +16.7 (asymmetry 0.00) at Np. That isn't given as a value, since the f shell may be partly filled, and this calculation can't be relied on for which of its orbitals are filled.", "By Löwdin's projections, As's p orbital along the axis of Vzz holds 1.30 electrons, and the two across it 0.99 each on average. These counts move charge from anions to cations, so they compare only between sites with like neighbours, and to about 0.03 electron. In our tests such counts followed large changes of a gradient, but not always those of about 10%.", "At P, a coarser mesh of k-points may change the gradient by up to a quarter, or by 0.04 × 10²¹ V/m² where it is small.", "The remaining notes are on the crystal's structure and ground state.", "The magnetic order is undecided, since the lowest states are too close to rank with confidence.", "Spin–orbit coupling takes the ground state's density of states at the Fermi level from 0.49 to 0.66 per eV per atom. So large a change may come from a sharp peak, and is then unreliable."]}, "run_times": {"this_property": ["r²SCAN single point with electric field gradients, 2 runs (12 atoms, spin-polarised): 44 s (507 k-points) and 52 s (768 k-points) on 16 vCPUs (Intel Xeon).", "r²SCAN single point (12 atoms, 392 k-points, spin-polarised): 52 s on 16 vCPUs (Intel Xeon).", "Together these used 39 vCPU-minutes."]}}